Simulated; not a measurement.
{"formula": "Ca3Ag2Zn2Sb4", "space_group": "P-3m1", "property": "plasma frequency and Fermi velocity", "method": {"name": "r²SCAN+rVV10", "program": "The DFT code and BoltzTraP2 26.3.1", "known_error": "In our tests on 28 metals, its plasma frequencies missed the measured ones by 13% in the median and were mostly too high, most of all in the magnets Fe and FeSn, at 1.7 and 2.6 times the measured."}, "notes": ["BoltzTraP2 interpolated the bands from 14208 irreducible k-points. The sums over the Fermi surface are at 300 K, without spin–orbit coupling. The plasma frequency is Drude's, unscreened. All electrons are taken to have one mean free path λ, which isn't calculated. Correlations that make electrons heavier are left out."], "caution": "Some of these results are doubtful; see the notes after them.", "structure": {"cell": {"a": 4.604, "c": 15.233}, "sites": [["Ca", "1a", 0, 0, 0], ["Ca", "2c", 0, 0, 0.2659], ["Ag", "2d", "1/3", "2/3", 0.144], ["Zn", "2d", "1/3", "2/3", 0.5674], ["Sb", "2d", "1/3", "2/3", 0.3866], ["Sb", "2d", "1/3", "2/3", 0.8711]], "relaxed_in": "r²SCAN+rVV10", "starting_structure": "a calculated one, made by putting other elements into a structure from the Materials Project or the Crystallography Open Database and relaxing it with the learned potential PET-OMat"}, "values": {"plasma_frequency_eV": 1.28, "rms_fermi_velocity_1e5_m_per_s": 5.38, "resistivity_times_mean_free_path_1e-16_ohm_m2": 188, "lowest_plasma_frequency_eV": 0.23, "highest_plasma_frequency_eV": 1.56, "resistivity_times_mean_free_path_along_best_axis_1e-16_ohm_m2": 128, "resistivity_times_mean_free_path_along_worst_axis_1e-16_ohm_m2": null}, "ground_state": {"method": "r²SCAN+rVV10", "program": "dft", "energy_above_hull_meV_per_atom": 29, "magnetic_order": "none"}, "notes_on_the_results": {"notes": ["The plasma frequency is 1.56 eV in the ab plane and 0.23 along c, with a root mean square of 1.28. On their own k-mesh, these sums have 0.055 states per eV and atom at the Fermi level.", "The resistivity times λ is 128 × 10⁻¹⁶ Ω m² in the ab plane and 3300 along c, with a harmonic mean of 188. A product of over 999 isn't given as a value, since it is only rough, and the k-mesh's noise can make it far too low.", "In this method it has few carriers, whose number rests on a slight overlap of the bands, so these figures are only rough."]}, "run_times": {"this_property": ["r²SCAN+rVV10 single point with band energies, 25 runs (11 atoms, 225 k-points): from 9 s (bands at 36 k-points) to 67 s (bands at 1,579 k-points) on 16 vCPUs (AMD EPYC), summing to 18 min.", "BoltzTraP2, band interpolation and Boltzmann transport, 5 runs (11 atoms, 5 bands): from 3 s (36 irreducible k-points) to 17 s (1,697 irreducible k-points) on 4 vCPUs (AMD EPYC), summing to 31 s.", "BoltzTraP2, band interpolation and Boltzmann transport, 2 runs (11 atoms, 5 bands): 1.9 min (5,168 irreducible k-points) and 17 min (14,208 irreducible k-points) on 32 vCPUs.", "Together these used 15 vCPU-hours."]}}